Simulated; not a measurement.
{"material": "amorphous Si₆₉Ca₃₁ oxide", "nominal_atomic_percent": {"Ca": 11.52, "O": 62.83, "Si": 25.65}, "how_its_cells_were_made": "The learned potential PET-MAD-S 1.6 cooled 6 melts of about 101 atoms (starting temperature 3900 to 4500 K) at 86 to 98 K/ps, with its pressure corrected to DFT's, to 45% of their starting temperature, and then to 300 K in a few ps. VASP, in r²SCAN+rVV10 without spin, then relaxed each glass's atoms and volume at 0 K. Springs kept the hot anions from pairing. So fast a quench leaves more disorder than a real glass has, and the composition may really crystallise or unmix.", "cell": "Number 2 of 6. One cell's values scatter about the glass's.", "atoms_in_the_cell": {"Ca": 11, "O": 63, "Si": 26}, "structure": {"method": "A learned potential's quench, last relaxed in r²SCAN+rVV10 by our DFT code.", "cubic_cell_side_angstrom": 11.406, "positions_angstrom": {"Ca": [[8.28, 5.09, 3.41], [8.04, 5.86, 7.56], [11.28, 3.19, 8.57], [4.15, 10.44, 10.23], [4.33, 7.08, 10.36], [7.7, 8.5, 10.02], [9.43, 5.15, 10.81], [1.59, 4.72, 11.33], [0.93, 4.84, 5.08], [0.67, 1.59, 5.45], [5.4, 9.16, 7.39]], "O": [[1.87, 9.32, 3.76], [1.68, 2.67, 10.27], [0.27, 9.83, 10.82], [4.5, 11.12, 8.04], [0.64, 7.8, 9.43], [2.57, 5.99, 9.46], [4.87, 7.65, 3.9], [1.74, 3.02, 4.03], [9.48, 6.93, 1.89], [7.75, 2.71, 3.06], [2.44, 6.8, 4.41], [0.15, 7.75, 5.01], [2.1, 0.45, 7.15], [8.76, 0.32, 3.77], [11.32, 0.0, 8.4], [2.11, 9.99, 9.02], [9.91, 2.91, 10.36], [7.46, 8.25, 7.1], [5.86, 3.11, 9.7], [4.08, 1.8, 11.09], [11.1, 0.93, 0.3], [9.08, 9.95, 5.69], [11.19, 5.32, 0.91], [4.14, 2.3, 7.82], [0.76, 9.46, 6.86], [11.11, 10.79, 4.28], [5.32, 3.23, 5.15], [4.92, 6.91, 1.25], [3.84, 8.14, 6.3], [2.17, 2.33, 1.45], [1.89, 0.56, 3.48], [0.06, 5.25, 9.36], [4.76, 4.45, 0.19], [8.89, 3.76, 7.67], [2.79, 8.64, 11.01], [5.5, 5.25, 2.8], [8.39, 2.31, 5.46], [7.06, 5.32, 5.35], [0.63, 7.29, 2.5], [8.1, 6.45, 9.62], [0.54, 10.42, 1.84], [2.14, 0.18, 11.39], [8.7, 1.62, 0.93], [10.59, 5.29, 3.59], [5.73, 4.43, 7.43], [2.85, 5.18, 1.78], [4.05, 0.92, 5.61], [6.79, 2.02, 7.52], [0.4, 3.32, 6.49], [9.04, 9.95, 8.29], [7.99, 8.91, 0.76], [10.04, 7.85, 7.06], [7.22, 7.37, 2.82], [4.09, 1.94, 3.2], [6.28, 2.41, 0.85], [4.36, 5.62, 5.55], [6.3, 0.95, 4.35], [8.15, 4.33, 1.17], [9.19, 9.18, 3.17], [9.21, 0.34, 10.07], [1.0, 6.66, 7.21], [5.46, 8.8, 9.59], [9.27, 1.13, 7.53]], "Si": [[1.48, 8.94, 10.17], [9.69, 11.41, 8.59], [10.89, 6.13, 2.24], [8.34, 2.41, 7.1], [1.3, 7.8, 3.85], [1.03, 10.62, 3.33], [1.23, 10.65, 7.85], [5.24, 2.95, 11.17], [4.93, 1.79, 4.57], [2.45, 1.8, 11.33], [0.62, 11.06, 0.38], [1.12, 6.33, 8.86], [3.9, 7.12, 5.13], [3.76, 0.83, 7.21], [8.85, 8.98, 6.96], [8.48, 8.2, 2.05], [4.38, 5.29, 1.56], [5.69, 6.92, 2.73], [0.19, 7.94, 6.61], [5.66, 4.69, 5.78], [9.72, 1.54, 11.1], [7.75, 2.83, 1.42], [9.51, 10.36, 4.19], [2.47, 2.06, 3.02], [7.8, 1.54, 4.18], [5.6, 2.96, 8.11]]}}, "density": {"method": "The volume that VASP's r²SCAN+rVV10 gave after the learned potential's quench.", "known_error": "It was 4% from the measured density (root mean square) in 45 oxide glasses and dense films.", "g_per_cm3": 2.44}, "thermal_conductivity": {"method": "Calculated by the harmonic theory of Allen and Feldman, in r²SCAN+rVV10 without spin, by our plane-wave PAW DFT code. That relaxed the cell's atoms again at its volume, to 0.003 eV/Å, and found its force constants by perturbation theory, at 500 eV and Γ. They were interpolated to 4×4×4 wavevectors, with the long-ranged forces of the Born charges. A mode's diffusivity sums its couplings to the others by the heat flux, and we gave that sum's delta function a Gaussian's standard deviation of 1.4 meV, which is four spacings of the lower half of the modes. The modes have Bose–Einstein statistics, and the structure is frozen at every temperature. Anharmonicity, the long free paths of sound waves, any electrons' heat and a film's interfaces are left out.", "known_error": "It usually reads low, and it failed its check on films. For about 55 bulk oxide glasses at room temperature, it gave a median 0.8 of the measured value, and 0.65 to 1.1 for eight in ten. About a quarter of those were measured as diffusivities, which we multiplied by our own heat capacities. For 19 oxide and nitride films the median was 0.8 too, but that range was 0.5 to 1.6, and it predicted the changes between one laboratory's films no better than assuming none. In–Zn and In–Ga–Zn oxides read 0.45 to 0.75, and no oxide of Hf or Zr could be checked. Other temperatures are nearly unchecked, and the cold values can be much lower still, as Si₃N₄'s was at 100 K.", "at_300_k_w_per_m_k": 0.812, "along_x_y_and_z_at_300_k_w_per_m_k": [0.836, 0.693, 0.908], "by_temperature_w_per_m_k": {"100 K": 0.428, "150 K": 0.583, "200 K": 0.686, "250 K": 0.759, "300 K": 0.812, "400 K": 0.884, "500 K": 0.929, "600 K": 0.959}}, "dielectric_response": {"method": "Perturbation theory in r²SCAN+rVV10 by our DFT code, on a shifted 2×2×2 mesh, with the ions' part from the harmonic modes at Γ. One soft mode can dominate that part in a cell.", "known_error": "These weren't themselves checked against measurements. In 356 oxide cells both constants were a median 2% above those of a method in VASP, whose static constant erred by about 25% against measured oxides. That one was 1.6 to 1.8 times too high for five of nine films with much La or Zr, and only 0.4 to 0.6 of the four highest measured constants, those of Nb₂O₅, SrTa₂O₆, LaLuO₃ and a bismuth borate.", "electronic_dielectric_constant": 2.39, "static_dielectric_constant": 5.64, "mean_born_charges_e": {"Ca": 2.24, "O": -1.7, "Si": 3.16}}, "run_times": ["r²SCAN+rVV10 relaxation, perturbation theory with a field and Allen–Feldman sums in our DFT code (100 atoms): 469 s on 16 vCPUs (AMD EPYC)."]}